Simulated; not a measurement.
{"formula": "RhSbS", "space_group": "Pca2_1", "property": "spin–orbit splittings at the band edges", "method": {"name": "r²SCAN with spin–orbit coupling", "program": "dft", "known_error": "In our tests on 11 semiconductors with no atom heavier than tellurium, r²SCAN's split-off energies were typically 5% under the measured ones (in Carrier and Wei, arXiv:cond-mat/0403409), while its gaps are usually too narrow, and its spin splittings have had only one test against measurement (Sakano et al., arXiv:1205.3005)."}, "notes": ["The bands, and so the gap, were made self-consistent with spin–orbit coupling, with no atom moved.", "Coordinates of k are in the reciprocal axes of the conventional cell."], "caution": "Some of these results are doubtful; see the notes after them.", "values": {"r²SCAN_gap_without_the_coupling_eV": 1.07, "r²SCAN_gap_with_the_coupling_eV": 1.03, "valence_top_at": "near k = (0.36, 0.35, 0.01)", "conduction_bottom_at": "near k = (0.42, 0.5, 0.4)", "valence_spin_splitting_meV": 58, "conduction_spin_splitting_meV": 26}, "structure": {"cell": {"a": 6.078, "b": 6.065, "c": 6.073}, "sites": [["Rh", "4a", 0.0073, 0.2353, 0], ["Sb", "4a", 0.1169, 0.6349, 0.1149], ["S", "4a", 0.1198, 0.1276, 0.3791]], "relaxed_in": "r²SCAN", "starting_structure": "a calculated one from the Alexandria database"}, "ground_state": {"method": "r²SCAN", "program": "dft", "energy_above_hull_meV_per_atom": 0, "magnetic_order": "none"}, "notes_on_the_results": {"notes": ["Without the coupling, the conduction edge at Γ has three levels within 120 meV. With it, the second pair of levels there lies 104 meV higher than the first, and the third 143 meV higher. The closest fit to one threefold level has a split-off energy of 51 meV, with the reverse of the coupling's sign in p orbitals. That doesn't count as a value, since unrelated levels can fit an energy so far under their spread by chance.", "Without the coupling, the valence edge isn't a threefold level that lies clear of the other bands, so it gets no split-off energy.", "Spins at the valence edge: the band's two branches lie 58 meV apart. The edge is a valley away from the k-points at which time reversal makes them meet, so it has no linear coefficient. Of such points the band comes nearest to the edge at the zone-boundary point k = (0.5, 0.5, 0), 110 meV lower, near which its branches part by 2αk, with α of 0.71 eV Å along [1 0 0] and next to nothing across it.", "Spins at the conduction edge: the band's two branches lie 26 meV apart. The edge lies 0.138 Å⁻¹ from the zone-boundary point k = (0.5, 0.5, 0.5), where time reversal makes them meet, and 220 meV lower than the band there. That is more than the splitting, so the edge has been moved by something else, and no linear coefficient describes it.", "The remaining notes are on the crystal's structure and ground state.", "Without spin–orbit coupling, a narrow gap in r²SCAN of a compound of Sb, Te, Hg or Tl can be too wide as well as too narrow."]}, "run_times": {"this_property": ["r²SCAN+SOC single point with band energies (12 atoms, 54 k-points, with a search for the band edges over many further k-points): 46 s on 16 vCPUs (AMD EPYC)."]}}